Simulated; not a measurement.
{"formula": "K2Tl(CO3)2", "space_group": "C2/m", "property": "electric field gradients and quadrupole couplings", "method": {"name": "r²SCAN", "program": "dft", "known_error": "In our tests on 74 crystals, 83 quadrupole couplings of various elements lay typically 10% from the measured ones, and within 25% four times in five, though small ones can be far off."}, "notes": ["The gradients are for atoms at rest. Vzz is the tensor's principal value of largest size. A coupling is the size of eQVzz/h, for the isotope's tabulated quadrupole moment Q (Stone, IAEA, INDC(NDS)-0833, 2021). A site's number counts its element's sites in the structure's order.", "Spin–orbit coupling is left out, which can move the gradients at and beside Tl. In our tests it moved some heavy elements' by next to nothing, and Bi's in Bi₂Se₃ by over half.", "We haven't compared a gradient at Tl with measurement, so the known error doesn't cover it."], "caution": "Some of these results are doubtful; see the notes after them.", "structure": {"cell": {"a": 9.754, "b": 5.394, "c": 6.789, "beta": 115.93}, "sites": [["K", "4i", 0.1929, 0, 0.6721], ["Tl", "2a", 0, 0, 0], ["C", "4i", 0.4589, 0, 0.2382], ["O", "4i", 0.3152, 0, 0.1427], ["O", "8j", 0.0385, 0.2953, 0.2909]], "relaxed_in": "r²SCAN", "starting_structure": "a calculated one from the Alexandria database"}, "values": {"sites": {"K": {"Vzz_1e21_V_per_m2": 1.12, "asymmetry": 0.63, "Vzz_axis": "towards a neighbouring O", "isotope": "39K", "quadrupole_coupling_size_MHz": 1.63, "highest_NQR_line_MHz": 0.865}, "Tl": {"Vzz_1e21_V_per_m2": 30.0, "asymmetry": 0.26}, "C": {"Vzz_1e21_V_per_m2": 2.72, "asymmetry": 0.36}, "O1": {"Vzz_1e21_V_per_m2": -13.6, "asymmetry": 0.73, "isotope": "17O", "quadrupole_coupling_size_MHz": 8.42, "highest_NQR_line_MHz": 2.33}, "O2": {"Vzz_1e21_V_per_m2": -12.8, "asymmetry": 0.86, "isotope": "17O", "quadrupole_coupling_size_MHz": 7.92, "highest_NQR_line_MHz": 2.15}}}, "ground_state": {"method": "r²SCAN", "program": "dft", "energy_above_hull_meV_per_atom": 54, "magnetic_order": "none"}, "notes_on_the_results": {"notes": ["At Tl, C, O1 and O2, a coarser mesh of k-points may change the gradient by up to a quarter, or by 0.04 × 10²¹ V/m² where it is small.", "Where the asymmetry is near 1, Vzz's sign and axis say little.", "The remaining notes are on the crystal's structure and ground state.", "The ground state's Fermi level lies about 0.7 eV below a gap of about 3.7 eV, with 1 hole between them for every 11 atoms."]}, "run_times": {"this_property": ["r²SCAN single point with electric field gradients, 2 runs (11 atoms): 12 s (567 k-points) and 19 s (1,296 k-points) on 16 vCPUs (Intel Xeon)."]}}